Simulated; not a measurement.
{"formula": "YFe3", "space_group": "R-3m", "property": "a calculation that gave no result", "of": "relaxed structure and ground state", "method": {"name": "PBE0", "program": "dft", "in_general": "The crystal is relaxed with density functional theory in a plane-wave PAW code, using PBE0, a hybrid functional with a quarter of exact exchange, with spin. DFT starts from a learned potential's guess (PET-MAD or PET-OMat) where that lies near the starting structure, and from the starting structure too where the guess goes far. A few collinear magnetic orders are tried wherever a moment survives, and the relaxation keeps the starting symmetry unless such an order lowers it. All this is at 0 K, for perfectly ordered crystals, without zero-point energy, spin–orbit coupling, a Hubbard U or long-range dispersion forces. Here r²SCAN relaxes each crystal first and searches its magnetic orders. PBE0 then relaxes it again on a coarser k-mesh, and its energy is corrected to the usual mesh by the change that r²SCAN shows between the two. In HSE06, where we tested it, that leaves an error of about 2 meV per atom in an insulator, and up to 20 in a metal. Where both functionals give a crystal no moments and a gap of over 0.15 eV, and r²SCAN shows that the coarser mesh displaces its structure, that is corrected in the same way."}, "notes": ["Its times may leave out other runs that it had begun."], "structure": {"relaxed_in": null, "starting_structure": "a calculated one from the Materials Project", "before_relaxation": {"space_group": "R-3m", "cell": {"a": 5.147, "c": 24.315}, "sites": [["Y", "3a", 0, 0, 0], ["Y", "6c", 0, 0, 0.142], ["Fe", "3b", 0, 0, 0.5], ["Fe", "6c", 0, 0, 0.3326], ["Fe", "18h", 0.166, 0.834, 0.4143]]}}, "notes_on_the_results": {"notes": ["The electrons did not reach self-consistency."]}, "run_times": {"this_calculation": ["r²SCAN single point, 2 runs (12 atoms, spin-polarised): 22 s (196 k-points, light settings) and 24 s (64 k-points) on 4 vCPUs.", "r²SCAN relaxation, 4 runs (12 atoms, spin-polarised): from 15 s (196 k-points, 5 steps) to 19 s (500 k-points, 4 steps) on 16 vCPUs (AMD EPYC), summing to 69 s.", "r²SCAN relaxation (24 atoms, 98 k-points, spin-polarised, 6 steps): 4 s on one H100 GPU.", "r²SCAN single point, 14 runs: from 15 s (12 atoms, 196 k-points, spin-polarised, light settings) to 2.3 min (24 atoms, 100 k-points, spin-polarised, light settings) on 4 vCPUs, summing to 11 min.", "r²SCAN single point, 3 runs (spin-polarised): from 9 s (12 atoms, 500 k-points) to 15 s (12 atoms, 196 k-points, light settings) on 16 vCPUs, summing to 34 s.", "r²SCAN single point (24 atoms, 256 k-points, spin-polarised): 3 s on one H100 GPU.", "PBE0 single point, 4 runs (12 atoms, 64 k-points, spin-polarised): 6.0 to 16 min each on 16 vCPUs, summing to 39 min.", "PBE0 relaxation, with its SCF unconverged, 2 runs (12 atoms, 64 k-points, spin-polarised): 72 s to 2.1 min each on 16 vCPUs (Intel Xeon).", "Together these used 12 vCPU-hours and 8 s of an H100."]}}